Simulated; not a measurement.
{"formula": "Ni3PtTe8", "space_group": "C2/m", "property": "electric field gradients and quadrupole couplings", "method": {"name": "r²SCAN+rVV10", "program": "our DFT code", "known_error": "These runs use's own PAW data, which differ from the ground state's."}, "notes": ["The gradients are for atoms at rest. Vzz is the tensor's principal value of largest size. A coupling is the size of eQVzz/h, for the isotope's tabulated quadrupole moment Q (Stone, IAEA, INDC(NDS)-0833, 2021). A site's number counts its element's sites in the structure's order.", "Spin–orbit coupling is left out, which can move the gradients at and beside Pt and Te. In our tests it moved some heavy elements' by next to nothing, and Bi's in Bi₂Se₃ by over half.", "We haven't compared a gradient at Pt with measurement, so the known error doesn't cover it."], "caution": "Some of these results are doubtful; see the notes after them.", "structure": {"cell": {"a": 10.575, "b": 7.806, "c": 8.565, "beta": 127.85}, "sites": [["Ni", "2a", 0, 0, 0], ["Ni", "4f", 0.25, 0.25, 0.5], ["Pt", "2b", 0, 0.5, 0], ["Te", "4i", 0.044, 0, 0.3338], ["Te", "4i", 0.4498, 0, 0.6546], ["Te", "8j", 0.2112, 0.2422, 0.1697]], "relaxed_in": "r²SCAN+rVV10", "starting_structure": "a calculated one from the Alexandria database"}, "values": {"sites": {"Ni1": {"Vzz_1e21_V_per_m2": 1.21, "asymmetry": 0.24, "isotope": "61Ni", "quadrupole_coupling_size_MHz": 4.72, "highest_NQR_line_MHz": 2.39}, "Ni2": {"Vzz_1e21_V_per_m2": 1.01, "asymmetry": 0.49, "isotope": "61Ni", "quadrupole_coupling_size_MHz": 3.96, "highest_NQR_line_MHz": 2.06}, "Pt": {"Vzz_1e21_V_per_m2": 6.6, "asymmetry": 0.07, "Vzz_axis": "along a"}, "Te1": {"Vzz_1e21_V_per_m2": 9.77, "asymmetry": 0.16}, "Te2": {"Vzz_1e21_V_per_m2": -10.4, "asymmetry": 0.84}, "Te3": {"Vzz_1e21_V_per_m2": -8.91, "asymmetry": 0.91}}}, "ground_state": {"method": "r²SCAN+rVV10", "program": "our DFT code", "energy_above_hull_meV_per_atom": 9, "magnetic_order": "none", "kind_of_order_is_decided_in_this_method": false}, "notes_on_the_results": {"notes": ["By Löwdin's projections in our DFT code, Pt's d orbitals hold 8.93 electrons, and dxy + dx²−y² − (dxz + dyz)/2 − dz² is −0.04, with z along the axis of Vzz. These counts move charge from anions to cations, so they compare only between sites with like neighbours, and to about 0.03 electron. A positive imbalance makes Vzz more positive, but uneven p orbitals, which aren't counted, often outweigh it.", "The gradient at Pt is what is left of large parts that cancel.", "The gradient at Ni1 and Ni2 is less sure than the known error says. In our repeats of gradients over 0.3 × 10²¹ V/m² that passed our other checks, our DFT code's and VASP's sizes differed by over a quarter at 17 of 48 sites of Ni, against 4% of the sites of most other elements.", "At Ni1, Ni2, Te1, Te2 and Te3, a coarser mesh of k-points may change the gradient by up to a quarter, or by 0.04 × 10²¹ V/m² where it is small.", "Where the asymmetry is near 1, Vzz's sign and axis say little.", "The remaining notes are on the crystal's structure and ground state.", "The magnetic order is undecided, since the lowest states are too close to rank with confidence."]}, "run_times": {"this_property": ["Our DFT code, r²SCAN+rVV10 single point with electric field gradients (12 atoms, 640 k-points): 91 s on 16 vCPUs (Intel Xeon).", "Our DFT code, r²SCAN+rVV10 single point with electric field gradients on a coarser k-mesh as a check (12 atoms, 336 k-points): 60 s on 4 vCPUs (Intel Xeon).", "Our DFT code, r²SCAN+rVV10 single point (12 atoms, 336 k-points): 25 s on 16 vCPUs (AMD EPYC).", "Together these used 35 vCPU-minutes."]}}